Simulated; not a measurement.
{"formula": "Cs2RbTlI4", "space_group": "P2/m", "property": "spin–orbit splittings at the band edges", "method": {"name": "r²SCAN with spin–orbit coupling", "program": "dft", "known_error": "In our tests on 11 semiconductors with no atom heavier than tellurium, r²SCAN's split-off energies were typically 5% under the measured ones (in Carrier and Wei, arXiv:cond-mat/0403409), while its gaps are usually too narrow, and its spin splittings have had only one test against measurement (Sakano et al., arXiv:1205.3005)."}, "notes": ["The bands, and so the gap, were made self-consistent with spin–orbit coupling, with no atom moved.", "The crystal has an inversion, which with time reversal keeps every level twofold, so no band's spins are split.", "The ground state's gap with the coupling is from another run, whose band edges were sought in another way.", "Coordinates of k are in the reciprocal axes of the conventional cell.", "The remaining notes are on the crystal's structure and ground state.", "Without spin–orbit coupling, the gap in r²SCAN+rVV10 of a halide of Tl or Pb is typically about 10% too narrow.", "With spin–orbit coupling a gap in r²SCAN+rVV10 is usually too narrow, so it needn't be nearer the real one than the gap without."], "caution": "Some of these results are doubtful; see the notes after them.", "structure": {"cell": {"a": 9.034, "b": 5.214, "c": 9.09, "beta": 109.3}, "sites": [["Cs", "1a", 0, 0, 0], ["Cs", "1e", 0.5, 0.5, 0], ["Rb", "1f", 0, 0.5, 0.5], ["Tl", "1g", 0.5, 0, 0.5], ["I", "2m", 0.2495, 0, 0.7301], ["I", "2n", 0.2633, 0.5, 0.2732]], "relaxed_in": "r²SCAN+rVV10", "starting_structure": "a calculated one from the Alexandria database"}, "values": {"r²SCAN_gap_without_the_coupling_eV": 3.85, "r²SCAN_gap_with_the_coupling_eV": 3.45, "valence_top_at": "zone-boundary point k = (0, 0.5, 0.5)", "conduction_bottom_at": "zone-boundary point k = (0, 0, 0.5)", "valence_spin_splitting_meV": 0, "valence_spin_splitting_coefficient_α_eV_Å": 0, "conduction_spin_splitting_meV": 0, "conduction_spin_splitting_coefficient_α_eV_Å": 0}, "ground_state": {"method": "r²SCAN+rVV10", "program": "dft", "energy_above_hull_meV_per_atom": 34, "magnetic_order": "none"}, "notes_on_the_results": {"notes": ["Without the coupling, the conduction edge at the zone-boundary point k = (0, 0, 0.5) has three levels within 1.09 eV. With it, the second pair of levels there lies 923 meV higher than the first, and the third 1.39 eV higher. The closest fit to one threefold level has a split-off energy of 760 meV. That doesn't count as a value, since levels so far apart may be unrelated, and fit by chance.", "Without the coupling, the valence edge isn't a threefold level that lies clear of the other bands, so it gets no split-off energy."]}, "run_times": {"this_property": ["r²SCAN single point, 2 runs (8 atoms): 11 s (32 k-points) and 25 s (96 k-points) on 4 vCPUs (Intel Xeon).", "r²SCAN single point with band energies (8 atoms, 32 k-points, bands at 78 k-points): 13 s on 16 vCPUs (Intel Xeon).", "r²SCAN single point with band energies (8 atoms, 32 k-points, bands at 55 k-points): 35 s on 4 vCPUs (Intel Xeon).", "r²SCAN+SOC single point with band energies (8 atoms, 32 k-points, with a search for the band edges over many further k-points): 11 s on 16 vCPUs (Intel Xeon).", "Together these used 11 vCPU-minutes."]}}